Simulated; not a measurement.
{"formula": "TlAmTe2", "space_group": "R-3m", "property": "Bader charges", "method": {"name": "r²SCAN+rVV10, with Bader's analysis of the density", "program": "our DFT code", "known_error": "In our tests on over 100 crystals, our DFT code's and VASP's mean charges of an element differed by 0.01 e in the median, and by about 0.3 e at most, in perchlorates, where our DFT code's match a calculation with all the electrons."}, "notes": ["A Bader charge is not an oxidation state: in a salt it's usually smaller, and in an alloy it also counts how the atoms share the space.", "Our own script averages the atoms' charges, and gives any maximum of the density on a bond between two like atoms of a non-metal or metalloid to those atoms.", "Electrons between the atoms, as in an electride, count as an atom's unless the density has a maximum there.", "The values leave out spin–orbit coupling.", "The remaining notes are on the crystal's structure and ground state.", "Nearly all the compounds of Am from which the hull is built are copies of like elements' compounds, so a missing competing phase is likelier than usual.", "A partly filled 5f shell has several states in r²SCAN, and a calculation can end in one that is up to 0.1 eV per atom above the lowest, with another gap and another ranking of the magnetic orders. In our tests, r²SCAN's volumes for metals with moments on americium ran from 4 to 15% too large. In our tests against measurement, r²SCAN bound trivalent americium too weakly, by about 0.8 eV for each Am atom, and tetravalent by 0.4. So it can make americium divalent where it really isn't.", "The ground state's moments on americium are the spins alone, without the orbital moments that spin–orbit coupling brings. In trivalent americium, the usual kind, the orbital moment cancels the spin, so americium may really have no moment.", "DFT can miss strong correlation in the 5f bands of americium, so the real states at the Fermi level may be quite different.", "r²SCAN+rVV10 can give a metal moments that are too large, or that the real one lacks, and can choose the wrong order."], "values": {"mean_charges_e": {"Tl": 0.48, "Am": 1.45, "Te": -0.97}, "mean_basin_volumes_Å3": {"Tl": 32.0, "Am": 23.3, "Te": 42.7}}, "structure": {"cell": {"a": 4.528, "c": 23.761}, "sites": [["Tl", "3a", 0, 0, 0], ["Am", "3b", 0, 0, 0.5], ["Te", "6c", 0, 0, 0.24]], "relaxed_in": "r²SCAN+rVV10", "starting_structure": "a guess, made by putting other elements into another crystal's structure, with its cell estimated from like compounds, by learned potentials and a fit to DFT's volumes"}, "ground_state": {"method": "r²SCAN+rVV10", "program": "our DFT code", "energy_above_hull_meV_per_atom": 12, "magnetic_order": "antiferromagnetic"}, "run_times": {"this_property": ["Our DFT code, r²SCAN+rVV10 single point with Bader charges (8 atoms, 968 k-points, spin-polarised): 2.0 min on 16 vCPUs (Intel Xeon)."]}}